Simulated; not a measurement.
{"formula": "LaNiCuGe2", "space_group": "P4/nmm", "property": "optical response and colour of a metal", "method": {"name": "r²SCAN", "program": "dft", "known_error": "In our tests on 21 metals, its reflectance near 633 nm missed the measured one by 4 percentage points in the median, but by 19 to 28 in copper, TiN and AuAl₂, and in an earlier test by 38 in VN."}, "notes": ["The spectrum is that of independent particles, without local fields or spin–orbit coupling. The free electrons' damping isn't calculated, but taken as 0.1 eV. The transitions between bands are smeared by 0.1 eV, and their lifetimes, which would smooth peaks and dips, are left out.", "A reflectance is a flat surface's at normal incidence, and the colour is that of its mirror reflection in daylight. They and ε are means over polarisations. The film is free-standing and has that mean ε, and the sunlight is AM1.5G. The sphere is far smaller than the wavelength, and a value for a range is a mean over photon energy. The dip is the lowest clear local minimum from 390 to 750 nm, and its place is only rough.", "r²SCAN puts the filled d bands of Cu too high, so any transitions from them begin too low, in a true metal by some tenths of an eV. r²SCAN misplaces the f levels of La, so the transitions from or to them are unreliable.", "The lowest plasmon is taken as the first energy at which ε₁ rises through zero with an ε₂ under 2, or under 5 if that zero is sharp. The strongest peak of energy loss can lie far higher. Over 8 eV ε₁ often grazes zero, so the plasmon can be many eV wide, and another zero could have counted. Its energy hasn't been tested against measurement."], "values": {"unscreened_plasma_energy_of_free_electrons_eV": 4.94, "least_unscreened_plasma_energy_over_polarisations_eV": 3.85, "polarisation_of_plasmon_and_onset": "across c", "lowest_plasmon_eV": 15.14, "interband_onset_eV": null, "reflectance_percent": {"450 nm": 41, "550 nm": 40, "633 nm": 47, "650 nm": 48}, "permittivity_at_633_nm": {"ε1": -1.1, "ε2": 12}, "dip_in_reflectance": {"wavelength_nm": 550, "reflectance_percent": 40}, "interband_ε2": {"0.5 eV": 42, "0.75 eV": 34, "1 eV": 22, "1.25 eV": 15, "1.5 eV": 14, "2 eV": 11, "3 eV": 12, "5 eV": 8.7}, "plasmonic_quality_−ε1/ε2_at_633_nm": 0.09, "colour_CIELAB": {"L*": 70, "a*": 4, "b*": 1, "C*": 4}, "sunlight_absorbed_by_an_opaque_piece_percent": 45, "daylight_through_a_10_nm_film_percent": 37, "width_of_hyperbolic_range_eV": 0.0, "absorption_of_a_small_sphere_in_water_um2_per_um3": {"400 to 700 nm": 18, "700 to 1350 nm": 8.1}, "mean_interband_ε2_from_800_to_2500_nm": 25}, "structure": {"origin_choice": 2, "cell": {"a": 4.217, "c": 9.851}, "sites": [["La", "2c", 0.25, 0.25, 0.2516], ["Ni", "2c", 0.25, 0.25, 0.6178], ["Cu", "2a", 0.75, 0.25, 0], ["Ge", "2b", 0.75, 0.25, 0.5], ["Ge", "2c", 0.25, 0.25, 0.8631]], "relaxed_in": "r²SCAN", "starting_structure": "a calculated one from the Open Quantum Materials Database"}, "ground_state": {"method": "r²SCAN", "program": "dft", "energy_above_hull_meV_per_atom": 0, "magnetic_order": "none"}, "notes_on_the_results": {"notes": ["The free electrons' plasma energy is 4.94 eV (5.4 across c and 3.8 along c). The plasmon is given for light polarised across c, where the crystal conducts best. That polarisation's ε₁ first rises through zero at 2.08 eV, but with an ε₂ of 11 that is too damped to count as a plasmon. The lowest zero that is sharp, or has little loss, is the plasmon at 15.14 eV.", "Up to 8 eV, the mean ε₂ of the transitions between bands has a local peak of 8.5 at 6.9 eV. For light polarised across c, the ε₂ of the transitions between bands is already over 1 at 0.3 eV, the lowest energy that is looked at, so no onset is given. A clear window, in which it stays under 1 just above the plasmon, is looked for only where the plasmon lies under 5 eV.", "At 633 nm, by axis, ε is −1.8 + 13i across c and 0.33 + 11i along c. Depending on the polarisation, it reflects 49% across c and 43% along c, a contrast of 7 points by the unrounded values.", "The absorption of a small sphere of it in water has no strong, clear peak between 0.5 and 5 eV, but rises to 57 μm² per μm³ by 5 eV. The sphere's plasmon needs ε₁ near −3.5 and a small ε₂.", "From 4.34 eV to 5.73 eV, ε₁ is negative for one polarisation and positive for another, and that is the widest of several such stretches. But to count as hyperbolic it has to be larger in size than ε₂ in both, and no such range is 0.05 eV wide. Within that stretch it comes nearest at 5.52 eV, where ε is −1.2 + 7.6i across c and 0.98 + 8.1i along c."]}, "run_times": {"this_property": ["r²SCAN single point with independent-particle optics (10 atoms, 384 k-points, 192-point k-mesh for the optics, 164 bands, k·p interpolation between the k-points): 85 s on 4 vCPUs (AMD EPYC)."]}}